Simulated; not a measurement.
{"formula": "NbRuRh2H", "space_group": "P4/mmm", "property": "band gap", "method": {"name": "HSE06, without phonons or spin–orbit coupling", "program": "dft", "known_error": "In our tests HSE06 closed several narrow gaps, of up to 0.3 eV, and an optical one of 0.75 eV. A zero can also be false where the real crystal has a lower symmetry."}, "values": {"band_gap_eV": 0.0}, "structure": {"cell": {"a": 3.879, "c": 3.979}, "sites": [["Nb", "1a", 0, 0, 0], ["Ru", "1c", 0.5, 0.5, 0], ["Rh", "2e", 0, 0.5, 0.5], ["H", "1d", 0.5, 0.5, 0.5]], "relaxed_in": "r²SCAN", "starting_structure": "a calculated one from the Open Quantum Materials Database"}, "ground_state": {"method": "r²SCAN", "program": "dft", "energy_above_hull_meV_per_atom": 0, "band_gap_eV": 0.0, "magnetic_order": "none"}, "run_times": {"this_property": ["HSE06 single point with band energies (5 atoms, 250 k-points, bands at 6 k-points): 16 s on 16 vCPUs (Intel Xeon).", "HSE06 single point (5 atoms, 250 k-points): 14 s on 16 vCPUs (Intel Xeon).", "Together these used 8.0 vCPU-minutes."]}}